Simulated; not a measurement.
{"formula": "CaPt2Ge2", "space_group": "P4/nmm", "property": "plasma frequency and Fermi velocity", "method": {"name": "r²SCAN", "program": "The DFT code and BoltzTraP2 26.3.1", "known_error": "In our tests on 28 metals, its plasma frequencies missed the measured ones by 13% in the median and were mostly too high, most of all in the magnets Fe and FeSn, at 1.7 and 2.6 times the measured."}, "notes": ["BoltzTraP2 interpolated the bands from 276 irreducible k-points. The sums over the Fermi surface are at 300 K, without spin–orbit coupling. The plasma frequency is Drude's, unscreened. All electrons are taken to have one mean free path λ, which isn't calculated. Correlations that make electrons heavier are left out."], "structure": {"origin_choice": 2, "cell": {"a": 4.302, "c": 10.15}, "sites": [["Ca", "2c", 0.25, 0.25, 0.2521], ["Pt", "2a", 0.75, 0.25, 0], ["Pt", "2c", 0.25, 0.25, 0.6274], ["Ge", "2b", 0.75, 0.25, 0.5], ["Ge", "2c", 0.25, 0.25, 0.8699]], "relaxed_in": "r²SCAN", "starting_structure": "a calculated one from the Open Quantum Materials Database"}, "values": {"plasma_frequency_eV": 4.88, "rms_fermi_velocity_1e5_m_per_s": 6.47, "resistivity_times_mean_free_path_1e-16_ohm_m2": 13.7, "lowest_plasma_frequency_eV": 1.85, "highest_plasma_frequency_eV": 5.83, "resistivity_times_mean_free_path_along_best_axis_1e-16_ohm_m2": 9.59, "resistivity_times_mean_free_path_along_worst_axis_1e-16_ohm_m2": 94.4}, "ground_state": {"method": "r²SCAN", "program": "dft", "energy_above_hull_meV_per_atom": 15, "magnetic_order": "none"}, "notes_on_the_results": {"notes": ["The plasma frequency is 5.83 eV in the ab plane and 1.85 along c, with a root mean square of 4.88. On their own k-mesh, these sums have 0.41 states per eV and atom at the Fermi level.", "The resistivity times λ is 9.59 × 10⁻¹⁶ Ω m² in the ab plane and 94.4 along c, with a harmonic mean of 13.7.", "The remaining notes are on the crystal's structure and ground state.", "The crystal lies 15 meV per atom above another structure of this formula, one from OQMD in space group P2_1/c."]}, "run_times": {"this_property": ["r²SCAN single point with band energies (10 atoms, 256 k-points, bands at 50 k-points): 23 s on 4 vCPUs (AMD EPYC).", "r²SCAN single point with band energies, 4 runs (10 atoms, 256 k-points): from 11 s (bands at 126 k-points) to 18 s (bands at 320 k-points) on 16 vCPUs (AMD EPYC), summing to 55 s.", "BoltzTraP2, band interpolation and Boltzmann transport, 3 runs (10 atoms, 7 bands): from 4 s (50 irreducible k-points) to 7 s (276 irreducible k-points) on 4 vCPUs (Intel Xeon), summing to 16 s.", "Together these used 17 vCPU-minutes."]}}